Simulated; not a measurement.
{"formula": "Na2InVCl6", "space_group": "P1", "property": "effective masses", "method": {"name": "r²SCAN+U+rVV10 without spin–orbit coupling or phonons, as the bare bands' conductivity masses, averaged over each edge's carriers at 300 K", "program": "The DFT code and BoltzTraP2 26.3.1"}, "notes": ["A carrier's mass is the harmonic mean over directions.", "The distance to the next band is the least at one k-point, among the states within 0.1 eV of the edge.", "A density-of-states mass is that of one band with both spins which would hold as many carriers.", "Spin–orbit coupling on its heavy atoms can change the masses markedly.", "The moments are held in their order, which a real crystal may have lost at 300 K. Another order, even of nearly the same energy, can halve or double a heavy mass.", "These masses can depend strongly on the U, and with the same U two codes differed by a quarter in one of our tests. Real carriers in such a crystal may hop as small polarons, which are left out.", "Coordinates of k are in the reciprocal axes of the conventional cell.", "The remaining notes are on the crystal's structure and ground state.", "In our tests on five chlorides and bromides, the gap in r²SCAN with a U was up to 1.5 eV too narrow.", "r²SCAN+U+rVV10 can choose the wrong magnetic order, or give one to a crystal that really has none.", "With a U, an order of the d orbitals can distort a crystal far more than it really does."], "caution": "Some of these results are doubtful; see the notes after them.", "values": {"electron_mass_mₑ": 5.3, "electron_masses_by_direction_mₑ": {"at 13° from [101]": 2.5, "at 25° from [1−1−1]": 8.2, "at 14° from [11−1]": 21}, "electron_density_of_states_mass_mₑ": 4.4, "effective_density_of_conduction_states_at_300_K_per_cm3": 2.3e+20, "conduction_bottom_at": "zone-boundary point k = (0, 0.5, 0)", "distance_to_the_next_conduction_band_of_its_spin_eV": 1.36, "distance_to_the_conduction_bottom_of_the_other_spin_eV": 1.28, "hole_mass_mₑ": 2.8, "hole_masses_by_direction_mₑ": {"at 10° from the normal to the bc plane": 1.9, "at 16° from [01−1]": 2.6, "at 15° from b": 6.2}, "hole_density_of_states_mass_mₑ": 3.0, "effective_density_of_valence_states_at_300_K_per_cm3": 1.3e+20, "valence_top_at": "near k = (0.26, 0.39, −0.26)", "distance_to_the_next_valence_band_of_its_spin_eV": 0.58, "distance_to_the_valence_top_of_the_other_spin_eV": 0.13}, "structure": {"cell": {"a": 6.804, "b": 6.822, "c": 7.373, "alpha": 62.68, "beta": 62.89, "gamma": 60.28}, "sites": [["Na", "1a", 0, 0, 0], ["Na", "1a", 0.4745, 0.4753, 0.5735], ["In", "1a", 0.1908, 0.1896, 0.4242], ["V", "1a", 0.6678, 0.6675, 0.9964], ["Cl", "1a", 0.0361, 0.7297, 0.7864], ["Cl", "1a", 0.2907, 0.6264, 0.2323], ["Cl", "1a", 0.4513, 0.0307, 0.7826], ["Cl", "1a", 0.6291, 0.8465, 0.2321], ["Cl", "1a", 0.7392, 0.4486, 0.7798], ["Cl", "1a", 0.8431, 0.2904, 0.2337]], "relaxed_in": "r²SCAN+U+rVV10 (U = 1 eV on V)", "starting_structure": "a calculated one from the Alexandria database"}, "ground_state": {"method": "r²SCAN+U+rVV10", "program": "dft", "energy_above_hull_meV_per_atom": 110, "magnetic_order": "ferromagnetic", "kind_of_order_is_decided_in_this_method": false}, "notes_on_the_results": {"notes": ["HSE06 puts the valence top at zone-boundary point k = (0, 0, 0.5), so the holes' masses may differ from these.", "The gap of these bands, 0.83 eV, is well under HSE06's, 1.83, but HSE06 can overstate the gaps of such compounds, so either may be the nearer.", "The remaining notes are on the crystal's structure and ground state.", "The crystal's structure is within 0.1 Å of space group R3.", "The crystal's relaxation began in space group R3 with 10 atoms in the primitive cell, and didn't keep that symmetry.", "The magnetic order is undecided, since the lowest states are too close to rank with confidence.", "The gap depends on the order: in r²SCAN+U+rVV10 and on the same k-points, another state, with opposed spins and no net moment, has a gap that is 0.09 eV wider."], "on_the_method": {"known_error": "We have no test on magnets or on bands as narrow as its electrons', whose masses depend strongly on the functional and the U, and whose real carriers often hop as small polarons."}}, "run_times": {"this_property": ["r²SCAN+U+rVV10 single point with band energies, 6 runs (10 atoms, 180 k-points, spin-polarised): from 26 s (bands at 1 k-point) to 78 s (bands at 320 k-points) on 16 vCPUs, summing to 4.5 min.", "BoltzTraP2, band interpolation and Boltzmann transport (10 atoms, 3 bands, 638 irreducible k-points): 9 s on 4 vCPUs (AMD EPYC).", "Together these used 73 vCPU-minutes."]}}